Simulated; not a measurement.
{"formula": "Cs2TlGa3F12", "space_group": "R-3m", "property": "orbital make-up of the electronic states", "method": {"name": "r²SCAN, with Löwdin's projections of the states", "program": "our DFT code", "known_error": "In our tests on 61 crystals, our DFT code and VASP agreed within 0.05 eV on a centre and 1 point on a share nine times in ten, but another choice of orbitals often changes a share by 10 to 60% of itself, and typically moves a centre by 0.1 eV, or by 0.3 for an early metal's d and 0.7 for a metal's p."}, "notes": ["Our DFT code projects the states on free atoms' orbitals, made orthogonal by Löwdin's method, and our own script averages over energy, so counts and shares are approximate.", "A shell's centre is the mean energy of the middle 80% of its filled states, over all its element's atoms, and its marks are the means around their 10% and 90% points. Its count includes its share of the bonds, so a formally empty shell has one too.", "What a shell has below the lowest energy that is counted, as in the 2s bands of N, O and F, is left out, so its count can be short.", "Energies are from the valence-band top, and states are counted down to −12 eV, or −17 for Cs 5p, Tl 6s and Ga 4s. A shell may have gaps between its marks, so its centre is a mean and needn't be a level. Weight in a distant band can pull a mark far out, and the centre too.", "The shares of the highest filled and the lowest empty state are means over any states that are degenerate with them. Those within 0.3 eV can differ, since a flatter band nearby can outweigh that state.", "The rest of the states lies in shells that aren't named, such as most elements' outer s, or in no orbital, as between the atoms. Most metals' empty p shells aren't projected on, so their neighbours' counts and shares take in part of that weight.", "The empty d shell of Cs isn't projected on, so the other atoms' shares take in part of that weight.", "These states are calculated without spin–orbit coupling, which would split Cs 5p and Tl 6p.", "The remaining notes are on the crystal's structure and ground state.", "Without spin–orbit coupling, the gap in r²SCAN of a halide of Tl or Pb is typically about 10% too narrow.", "With spin–orbit coupling a gap in r²SCAN is usually too narrow, so it needn't be nearer the real one than the gap without."], "values": {"filled_shells": {"Cs 5p": {"electrons_per_atom": 5.9, "centre_eV": -5.81, "lower_mark_eV": -6.0, "upper_mark_eV": -4.7}, "Tl 6s": {"electrons_per_atom": 1.9, "centre_eV": -1.48, "lower_mark_eV": -4.4, "upper_mark_eV": 0.0}, "Tl 6p": {"electrons_per_atom": 0.4, "centre_eV": -3.16, "lower_mark_eV": -5.4, "upper_mark_eV": -2.1}, "Ga 4s": {"electrons_per_atom": 0.4, "centre_eV": -6.7, "lower_mark_eV": -7.5, "upper_mark_eV": -4.4}, "Ga 4p": {"electrons_per_atom": 0.6, "centre_eV": -4.71, "lower_mark_eV": -6.2, "upper_mark_eV": -3.1}, "F 2p": {"electrons_per_atom": 5.6, "centre_eV": -3.06, "lower_mark_eV": -5.5, "upper_mark_eV": -1.9}}, "shares_within_0.3_eV_of_the_valence_band_top_percent": {"Tl 6s": 53, "F 2p": 42, "Ga 4p": 1, "the rest": 3}, "shares_within_0.3_eV_of_the_conduction_band_bottom_percent": {"Ga 4s": 35, "Tl 6p": 18, "F 2p": 14, "Ga 4p": 2, "Tl 6s": 2, "the rest": 29}, "shares_of_the_highest_filled_state_percent": {"Tl 6s": 54, "F 2p": 43, "Ga 4p": 1, "the rest": 1}, "shares_of_the_lowest_empty_state_percent": {"Ga 4s": 38, "Tl 6p": 27, "F 2p": 15, "the rest": 20}}, "structure": {"cell": {"a": 7.369, "c": 18.931}, "sites": [["Cs", "6c", 0, 0, 0.3848], ["Tl", "3a", 0, 0, 0], ["Ga", "9d", 0.5, 0, 0.5], ["F", "18h", 0.1269, 0.8731, 0.1542], ["F", "18h", 0.1454, 0.8546, 0.738]], "relaxed_in": "r²SCAN", "starting_structure": "a calculated one from the Alexandria database"}, "ground_state": {"method": "r²SCAN", "program": "our DFT code", "energy_above_hull_meV_per_atom": 0, "magnetic_order": "none"}, "notes_on_the_results": {"notes": ["The highest energy at which Cs 5p holds most of the states is −5.62 eV, with no empty range between that and the next filled states."]}, "run_times": {"this_property": ["Our DFT code, r²SCAN single point with density of states (18 atoms, 4×4×4 k-mesh, 9×9×9 k-mesh for the density of states): 16 s on 16 vCPUs (AMD EPYC)."]}}